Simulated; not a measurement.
{"material": "amorphous Hf₇₆La₁₉Si₅ oxide", "family": "amorphous high-κ oxides", "design": {"base": "Hf", "second": "La", "second_percent": 19, "third": "Si", "third_percent": 5, "fourth": null, "fourth_percent": 0, "nitrogen": 0}, "nominal_atomic_percent": {"Hf": 26.16, "La": 6.54, "O": 65.58, "Si": 1.72}, "method": "One cell of this glass, which learned potentials quenched from the melt and DFT then relaxed. One cell's values scatter about the glass's. Springs kept the hot anions from pairing. So fast a quench leaves more disorder than a real glass has, and the composition may really crystallise or unmix. VASP then calculated the cells in r²SCAN+rVV10 at one k-point, without spin. A cell counts as relaxed if no force is over 0.15 eV/Å. A learned potential proposes how the ions follow a strain or a field, and directions in which it slides are pinned. That can leave one cell's modulus a fifth too high. The moduli are Voigt's averages, an upper bound. Neighbours are counted within 1.32 times the cation's usual distance to its three nearest anions, and their means are over the cations. The mean bond length averages each kind of bond's median. The formation energy is from the elements' crystals and molecules, whose runs had their own cutoff and k-meshes, with no correction. The electrons' responses are plain r²SCAN's. The spectrum is of independent electrons on a finer mesh, with the empty bands raised by HSE06's shift. Tauc's line is fitted where α is 30,000 to 200,000 per cm, and no gap is given where it ends well below the cells' lowest transitions. The index is at 633 nm, from ε∞ in a finite field, with that spectrum's dispersion.", "check_against_measurements": {"summary": "Against measurements on dense films and bulk glasses of oxides and oxynitrides, this method's mean error, and its root-mean-square error in a change, were: density 1% low and 5% (45 cases); Young's modulus 18% low and 21% (29 cases); index 1% high and 3% (34 cases); dielectric constant κ 3% low and 37% (76 cases); Tauc gap 13% low and 23% (31 cases, and 1 with no value). Over amorphous materials of all sorts, they were 1% high and 2% for 50 bond lengths, and 1% high and 13% for 53 coordination numbers. No formation energy or thermal conductivity was compared.", "properties": {"density": {"bar": "met", "least_change_taken_as_resolved": "12%"}, "Young's modulus": {"bar": "missed, with an error in a change of 21% (23% among films), against a bar of 11% and 64% for predicting no change", "least_change_taken_as_resolved": "26%"}, "refractive index": {"bar": "missed, with an error in a change of 4.1% among films, against a bar of 3.5% and 19% for predicting no change", "least_change_taken_as_resolved": "7%"}, "dielectric constant κ": {"bar": "missed, with an error in a change of 37% (45% among films), against a bar of 15% and 90% for predicting no change", "least_change_taken_as_resolved": "57%"}, "Tauc gap": {"bar": "missed, with an error in a change of 23%, against a bar of 9% and 39% for predicting no change", "least_change_taken_as_resolved": "26%"}, "mean bond length": {"bar": "missed, with an error in a change of 2.7% among films, against a bar of 2% and 22% for predicting no change", "least_change_taken_as_resolved": "4%"}, "mean coordination number": {"bar": "missed, with an error in a change of 13% (15% among films), against a bar of 10% and 69% for predicting no change", "least_change_taken_as_resolved": "17%"}}}, "atoms_in_the_cell": {"Hf": 26, "La": 6, "O": 65, "Si": 2}, "density_g_per_cm3": 8.676, "youngs_modulus_gpa": 117.878, "mean_coordination": 6.471, "mean_bond_length_angstrom": 2.162, "formation_energy_ev_per_atom": -3.717, "static_dielectric_constant": 19.444, "refractive_index": 2.075, "tauc_gap_ev": 5.548, "bulk_modulus_gpa": 124.276, "shear_modulus_gpa": 43.921, "electronic_dielectric_constant": 4.184, "hse06_gap_between_levels_at_gamma_ev": 5.302, "failures": [], "structure_from_the_learned_potential": {"cubic_cell_side_angstrom": 10.818, "positions_angstrom": {"Hf": [[7.067, 10.265, 9.947], [10.396, 0.766, 4.936], [3.972, 9.703, 9.276], [7.572, 4.795, 6.764], [3.138, 9.221, 4.933], [9.304, 8.164, 5.25], [9.776, 0.399, 7.973], [0.346, 5.675, 1.065], [3.5, 5.179, 6.795], [3.524, 5.452, 2.508], [3.935, 8.795, 1.457], [7.312, 1.606, 6.019], [1.168, 5.977, 4.854], [6.486, 4.65, 1.339], [4.926, 3.115, 4.388], [0.236, 3.239, 7.206], [1.872, 0.511, 0.316], [3.168, 3.745, 9.934], [1.416, 2.884, 2.316], [8.139, 7.507, 1.404], [6.262, 9.555, 6.754], [9.609, 6.307, 8.749], [0.513, 8.637, 2.743], [10.359, 9.044, 10.334], [2.522, 6.947, 10.011], [1.178, 8.393, 7.29]], "La": [[5.845, 6.51, 9.241], [7.415, 10.714, 2.907], [9.305, 2.728, 0.026], [8.959, 4.027, 3.717], [3.228, 1.412, 7.002], [6.173, 6.895, 4.387]], "O": [[4.613, 7.197, 2.506], [3.496, 3.528, 5.784], [4.719, 2.793, 9.013], [2.46, 8.963, 2.984], [10.474, 3.927, 1.825], [3.66, 5.562, 8.883], [7.685, 3.125, 1.777], [7.667, 0.107, 7.712], [2.539, 2.543, 0.535], [8.657, 1.485, 4.15], [1.36, 8.128, 5.158], [8.784, 7.858, 9.97], [2.299, 9.934, 6.558], [2.789, 0.582, 9.347], [10.17, 7.374, 6.942], [10.437, 2.101, 8.852], [9.97, 9.958, 6.265], [10.108, 9.767, 3.81], [2.108, 3.563, 8.061], [9.143, 10.666, 9.884], [1.771, 6.225, 6.842], [7.035, 3.482, 5.115], [6.173, 8.849, 8.756], [2.928, 8.148, 8.358], [5.325, 1.798, 5.88], [9.738, 5.229, 10.477], [0.769, 1.7, 3.691], [4.344, 4.747, 0.701], [0.346, 9.903, 1.15], [4.77, 10.621, 7.678], [8.28, 5.832, 5.234], [0.561, 7.389, 9.415], [1.645, 5.059, 10.494], [3.189, 0.379, 1.82], [3.242, 5.95, 4.666], [7.071, 2.955, 7.776], [0.316, 1.635, 0.936], [7.884, 8.273, 3.314], [7.52, 8.167, 6.059], [9.527, 4.546, 7.669], [7.745, 6.263, 8.095], [6.75, 4.083, 10.123], [9.331, 1.929, 6.483], [1.48, 5.087, 2.836], [0.362, 9.825, 8.633], [6.914, 1.484, 10.023], [0.839, 1.411, 6.491], [10.47, 6.966, 3.82], [2.473, 9.292, 10.784], [3.421, 0.373, 4.469], [4.83, 8.494, 5.67], [5.469, 4.762, 3.2], [2.152, 6.958, 1.279], [0.25, 4.274, 5.376], [10.235, 7.536, 1.279], [5.046, 9.838, 2.914], [3.291, 3.365, 3.089], [5.173, 10.129, 0.054], [5.544, 5.495, 6.667], [4.316, 7.717, 10.541], [5.382, 1.575, 3.073], [7.674, 9.47, 0.908], [7.938, 5.711, 2.424], [6.674, 6.537, 0.515], [6.904, 10.635, 5.167]], "Si": [[4.226, 0.446, 3.061], [6.325, 2.78, 9.229]]}}, "structure_relaxed_by_dft": {"cubic_cell_side_angstrom": 10.794, "positions_angstrom": {"Hf": [[7.053, 10.242, 9.898], [10.396, 0.694, 4.928], [3.974, 9.672, 9.243], [7.563, 4.789, 6.723], [3.114, 9.211, 4.906], [9.266, 8.056, 5.179], [9.792, 0.4, 7.95], [0.287, 5.676, 1.107], [3.478, 5.171, 6.801], [3.541, 5.42, 2.499], [3.962, 8.828, 1.454], [7.309, 1.586, 6.022], [1.192, 5.942, 4.818], [6.514, 4.59, 1.359], [4.935, 3.136, 4.421], [0.233, 3.224, 7.179], [1.868, 0.505, 0.301], [3.141, 3.772, 9.926], [1.44, 2.857, 2.324], [8.087, 7.483, 1.411], [6.25, 9.511, 6.739], [9.566, 6.296, 8.707], [0.564, 8.575, 2.688], [10.249, 9.034, 10.328], [2.457, 6.987, 10.02], [1.12, 8.404, 7.251]], "La": [[5.821, 6.465, 9.281], [7.412, 10.712, 2.9], [9.307, 2.721, 0.025], [8.986, 3.972, 3.718], [3.218, 1.408, 6.998], [6.087, 6.892, 4.408]], "O": [[4.54, 7.209, 2.526], [3.454, 3.522, 5.775], [4.709, 2.873, 8.966], [2.476, 9.036, 2.953], [10.476, 3.887, 1.836], [3.617, 5.601, 8.873], [7.677, 3.031, 1.798], [7.659, 0.084, 7.686], [2.493, 2.552, 0.517], [8.66, 1.435, 4.171], [1.348, 8.095, 5.085], [8.688, 7.821, 9.913], [2.263, 9.919, 6.516], [2.813, 0.593, 9.318], [10.139, 7.304, 6.886], [10.425, 2.114, 8.837], [10.009, 9.868, 6.277], [10.09, 9.689, 3.786], [2.087, 3.585, 8.053], [9.117, 10.691, 9.854], [1.769, 6.24, 6.806], [7.053, 3.467, 5.096], [6.119, 8.808, 8.741], [2.859, 8.173, 8.359], [5.327, 1.841, 5.909], [9.74, 5.196, 10.423], [0.774, 1.685, 3.713], [4.352, 4.718, 0.702], [0.381, 9.858, 1.117], [4.771, 10.603, 7.653], [8.28, 5.85, 5.187], [0.506, 7.395, 9.378], [1.663, 5.094, 10.545], [3.207, 0.446, 1.808], [3.272, 5.923, 4.653], [7.088, 2.957, 7.762], [0.303, 1.592, 0.978], [7.829, 8.209, 3.311], [7.506, 8.145, 6.037], [9.499, 4.537, 7.618], [7.692, 6.238, 8.064], [6.773, 4.075, 10.121], [9.327, 1.914, 6.466], [1.518, 5.046, 2.82], [0.368, 9.814, 8.661], [6.854, 1.471, 9.983], [0.819, 1.372, 6.516], [10.481, 6.872, 3.727], [2.515, 9.302, 10.783], [3.434, 0.394, 4.475], [4.794, 8.475, 5.674], [5.491, 4.776, 3.197], [1.972, 7.043, 1.323], [0.254, 4.247, 5.343], [10.15, 7.548, 1.237], [5.065, 9.856, 2.912], [3.322, 3.347, 3.088], [5.196, 10.088, 0.069], [5.527, 5.461, 6.613], [4.271, 7.687, 10.541], [5.402, 1.609, 3.104], [7.749, 9.48, 0.89], [8.075, 5.614, 2.302], [6.567, 6.53, 0.607], [6.833, 10.617, 5.157]], "Si": [[4.236, 0.488, 3.062], [6.314, 2.793, 9.201]]}}, "run_times": ["melt and quench on the learned potential PET-MAD-S 1.6 (with VASP's single points, to correct its pressure), 6 runs (99 to 101 atoms): 4,861 to 7,745 s each on 4 vCPUs (AMD EPYC, Intel Xeon).", "r²SCAN+rVV10 relaxation in VASP, 6 runs (99 to 101 atoms): 442 to 1,545 s each on 16 vCPUs (AMD EPYC, Intel Xeon).", "r²SCAN response to a field in VASP, 4 runs (99 to 101 atoms): 1,704 to 5,478 s each on 16 vCPUs (AMD EPYC).", "r²SCAN+rVV10 force constants in VASP, 4 runs (99 to 101 atoms): 669 to 1,116 s each on 16 vCPUs (AMD EPYC, Intel Xeon).", "r²SCAN+rVV10 elastic constants in VASP, 6 runs (99 to 101 atoms): 1,174 to 3,517 s each on 16 vCPUs (AMD EPYC, Intel Xeon).", "HSE06 levels in VASP, 4 runs (99 to 101 atoms): 296 to 371 s each on 16 vCPUs (AMD EPYC).", "r²SCAN optical spectrum in VASP, 4 runs (99 to 101 atoms): 688 to 1,186 s each on 16 vCPUs (AMD EPYC).", "r²SCAN response to a field in VASP (again, by damped steps, as the Born charges had missed their sum rule) (101 atoms): 3,043 s on 16 vCPUs (Intel Xeon)."]}